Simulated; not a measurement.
{"title": "Selective deposition: Si(OH)(OtBu)₃ [tris(tert-butoxy)(hydroxy)silane] on a layer of the inhibitor aniline on bare Cu(111)", "layer": {"each_molecule_binds_by": "aniline → C₆H₆N* + ½ H₂", "molecules_in_the_full_cell": 8, "molecules_per_nm2": 5.4, "note": "The layer is taken as given here, whether or not it would form and last at a process's temperature."}, "notation": "A star marks what is bound to the surface, and an inhibitor's group is written as its formula in square brackets.", "series": [{"series": "Selective deposition: Si(OH)(OtBu)₃ [tris(tert-butoxy)(hydroxy)silane] on a layer of aniline on each surface", "what_changes": "the surface"}, {"series": "Selective deposition: each precursor on a layer of aniline on bare Cu(111)", "what_changes": "the precursor"}, {"series": "Selective deposition: Si(OH)(OtBu)₃ [tris(tert-butoxy)(hydroxy)silane] on a layer of each inhibitor on bare Cu(111)", "what_changes": "the inhibitor"}], "method": {"slab": "The slab was cut from the bulk crystal, with 4 atomic layers. The lowest 2 are held at the bulk's places. Its pattern was then repeated in a wider cell. Learned potentials proposed the layer's packing. For this record DFT relaxed all but the 54 held atoms of the slab's 212 (Cu₁₀₈C₄₈H₄₈N₈), in a periodic cell of 13.08 by 13.08 Å at 120° (1.48 nm²) that is 32.5 Å high. Those atoms and that height are the full layer's.", "dft": "Plane-wave PAW DFT, with a cutoff of 540 eV (around which the plane waves fade out), a 2×2 mesh of k-points shifted from Γ by 0.5 and 0.5 of a step, Gaussian smearing of 0.2 eV and a dipole correction. Each gas is one molecule in a box, at the same cutoff. Structures were converged on r²SCAN+rVV10's own forces, to 0.05 eV/Å, or at worst 0.1, unless a doubt says otherwise, by our optimiser, in which a learned potential only chooses the next point. Each energy is then a single point with a search for lower electronic states, magnetic ones included. The values in optB88-vdW and rev-vdW-DF2 are such single points on r²SCAN+rVV10's structures, and not those methods' own minima or saddles.", "search": "The structures were proposed by the potential PET-MAD (PET-MAD-S 1.6, learned from r²SCAN without spin), with D3(BJ) added. For binding, the whole precursor was dropped on the layer from up to 40 starts, and the lowest were briefly annealed with the layer. A reaction's own start counts as bound too, unless the potential's way in to it has a hump that would hinder it. A lower start behind such a hump is noted, or listed as a reaction if it binds by over 1.8 eV. Each search's energies count from the lowest, in DFT, of a few forms of the layer alone, among them any lower one that it had itself made. These reactions were searched, unless a note says otherwise: the sort that is fastest on the clean face and up to two others, at the roomiest places that the layer leaves, and the likeliest of a few sorts of attack on the inhibitor. For each, the precursor was lowered into the layer from up to 40 starts, held with its bonds half made, and annealed. The lowest structures were climbed to saddles, or scanned along those bonds. Where the top was low, the precursor was also drawn back out by stages, to look for a higher point on its way in. DFT then converged the best path's top and its products, but didn't follow the path between them. A saddle has a negative curvature in DFT along the reacting bonds, and may have soft unstable motions besides. Where none was reached, the top is a structure that springs held, without the springs' energy, which can lie above or below the true saddle. Where the way in has a top too, the values are for the one whose free energy at 500 K is estimated to be higher, and each rate takes whichever is higher by its own method and temperature. One search or more was repeated with springs that keep the face's reacting atoms or the attacked inhibitor in place, as its first path had strayed. That can also bar a real path, such as one that pulls an atom out of the face. Where DFT's top came out low enough for the way in to matter, that way was searched again, and its hump is given if DFT has it over 0.1 eV above the top. A second learned potential also annealed some of the best structures, and its structure is used where DFT found that clearly lower. Where that had lowered a saddle much, its products were also relaxed from there, and are given if they're clearly lower. A lower pose or path, or another reaction altogether, may exist.", "states": "All of these are r²SCAN+rVV10's, unless a key names another method. An atom's number is its place in the cell, and a bonded neighbour is any atom within about 1.3 times the sum of the covalent radii, which at a saddle can be a mere contact. Energies count from the surface before the step, with any arriving gas far away. The dipole is the whole cell's, and is positive where its positive end is on top. The room above a site is the mean distance to the inhibitors' nearest heavy atom from points 1.5, 3 and 4.5 Å above it, each counted up to 6 Å. Positions are those of the precursor and the atoms that hold it, with the vacuum along +z.", "rates": "Rates are by transition-state theory, from each named method's energies on r²SCAN+rVV10's structures, with a value for each temperature. The spread is the range of the methods' logarithms. rev-vdW-DF2 and optB88-vdW are close kin, so their agreement shows little. Gases are ideal, with their translation, rigid rotation, symmetry number and spin. Estimated vibrations come from a rule of ours, which turns a gas's rigid motions into soft vibrations and is fitted to calculated ones, so their prefactors are only typical ones. On 919 calculated states, most of them outside that fit, it misses the free energy's thermal part by 12% on average (about 13-fold in a rate at 280 °C), and by far more with bulky ligands, so it's shifted to match a like calculated state where there is one. For a bulky precursor that is bonded or reacting on an insulator's layer, that shift instead comes from fits of ours to how tightly its structure is held, made on about 4,000 calculated states. With each face left out in turn, they miss those states' thermal part by 5% on average (about threefold in a rate at 250 °C). They're less sure in the most crowded states, and at a top that is no saddle. On a conductor's layer the same fits are used, and are less sure, since they were made on insulators. They're corrected there by half of their mean miss on the clean face, for that precursor or else for others. Every site is taken to cover 0.2 nm², to match the calculated one, to ignore its neighbours and to trap each molecule that strikes it while it's empty. Desorption follows from that by detailed balance. “At once” marks a constant over kT/h, about 10¹³ s⁻¹, where this theory fails and no spread is given. A reaction's rate is how fast an unreacted site is converted for good, if that were its only reaction. A product can fall back until its by-product leaves, or until a further step uses it up, which is assumed to take a second. Only the time that a site spends unreacted is counted, so a rate can exceed that step's. The rate includes the wait for a molecule, so it can't exceed the collisions, and methods that all reach that limit may still differ on the barrier. Tunnelling, other conformers and a weakly bound molecule's free gliding are left out, so the spread isn't the whole error. These are single steps on an ideal face, and not rates of growth."}, "known_errors": ["This method's transition states missed our check against measurements: r²SCAN+rVV10 put 18 of 19, mostly of small molecules on silicon and metals, lower against the gas than experiments do, and was off by 0.38 eV on average (76% of their mean size, or 3.7 decades in a rate at 250 °C), and rev-vdW-DF2 by 0.30 eV (59%). A second check judged r²SCAN+rVV10's mean errors by pass marks that we fixed beforehand. Its measurements are mostly of small molecules, and its desorptions mostly of weakly bound ones, near 200 K. The 55 free-energy barriers to desorption from metals were 22% off, mostly too high, which passes, but is no better than guessing one value for all (rev-vdW-DF2 was 30% off, mostly too low, and misses). Without Au and Ag r²SCAN+rVV10's error is 32%, which would miss. The 31 on bare oxides and graphite were 18% off, which passes (rev-vdW-DF2 was 29% off, and misses). The 20 prefactors of desorption were 1.5 decades off, mostly too high, which only just passes, but is no better than guessing one value for all. The 16 free-energy barriers to a first reaction on metals were 26% off, mostly too low, which misses (rev-vdW-DF2 was 26% off, mostly too low, and misses). The 14 free-energy barriers to a layer's decomposition on metals were 51% off, mostly too high, which misses, and is no better than guessing one value for all (rev-vdW-DF2 was 50% off, and misses). The worst was four times too high, in a perfect layer that left its fragments no free site, and 3 more layers gave no value. The 10 chances that a precursor reacts at a collision were 4.2 decades off, too high in 8, which misses, and is no better than guessing one value for all (rev-vdW-DF2 was 4.0 decades off, too high in 8, and misses). About half of those references are our estimates from the dose that saturates a face, whereas the calculation is for its best site. The 12 chances that H₂ or CH₄ reacts at a collision with a metal were 1.6 decades off, too high in 12, which passes (rev-vdW-DF2 was 1.0 decades off, too high in 10, and passes). The 43 full layers' densities were 27% off, which misses. On metals the outcome was right for 42 of 43 molecules that react on heating, and 18 of 27 that leave whole, which misses. Another 5 of its slowest cases hadn't ended. No rate was checked for a precursor of Mo, Ru or Hf, on a native oxide, or for any precursor on a layer.", "The layer is one packing in a small periodic cell, on an ideal slab, and a missing molecule repeats in every cell. A real layer has a range of gaps, and boundaries and dirt, and can spread aside to make room. A co-reactant can also change it, as by hydrolysing a silane's remaining ligands. So these numbers don't say whether a real film grows. No barrier in a layer has been checked against a measurement.", "Forty cases on layers were searched again, from another seed and with twice the effort. In r²SCAN+rVV10, 76 bound states moved by 0.06 eV on average (5% of the binding), and three were lower by 0.2 to 0.9 eV. 126 reactions' tops moved by 0.15 eV (13% of their mean distance from the gas's level): 12 were lower by 0.2 to 1.3 eV, and 14 higher by 0.2 to 1.0. So the fastest rate at 250 °C moved over a hundredfold on 17 of 75 faces. Both searches share their potentials and their rules for sites, and can miss the same path.", "Outside the rates, energies are electronic ones, extrapolated to no smearing, with no zero-point, thermal or entropy terms and no spin–orbit coupling. They hold for this slab and coverage, and the slab's size wasn't varied for this case.", "These are calculated steps on ideal slabs, and no forecast of whether or where a film grows, even where the methods agree. A rule that we built on such steps called 22 of 50 published cases of selective deposition rightly (44%), where always saying “no selectivity” gets 25."], "on_the_full_layer": {"the_layer_alone": {"room_above_the_roomiest_site_Å": 1.9, "work_function_eV": 3.88, "dipole_e_Å": 0.87}, "binding": {"value": {"quantity": "adsorption energy of the whole precursor, which is negative where it binds", "eV": {"r²SCAN+rVV10": -0.77, "optB88-vdW": -1.03, "rev-vdW-DF2": -0.71}, "agreement": "The slab's 3 methods with dispersion agree on the sign, and span 0.32 eV, or 42% of r²SCAN+rVV10's value."}, "held_by": "no bond or hydrogen bond, going by distances", "shortest_distances_Å": {"its H to an inhibitor's C": 2.29}, "height_of_its_Si_above_the_undisturbed_layer's_highest_heavy_atom_Å": 3.3, "bader_charge_of_the_bound_molecule_e": -0.02}, "reactions": [{"sort": "scission of its O–H bond at an inhibitor's C", "equation": "Si(OH)(OtBu)₃ → C₁₂H₂₇O₄Si* + H*, by O–H scission, with the H going to an inhibitor's C"}, {"sort": "an attack at the N that anchors the inhibitor, with a ligand going to the face's Cu", "equation": "[C₆H₆N]* + Si(OH)(OtBu)₃ → OH* + [C₆H₆N]Si(OtBu)₃"}], "not_searched": ["The clean face's reaction Si(OH)(OtBu)₃ → Si(OtBu)₃* + OH* wasn't searched here.", "The clean face's reaction Si(OH)(OtBu)₃ → C₁₂H₂₇O₄Si* + H*, by C–H scission wasn't searched here."], "rates": {"celsius": [150, 250, 350], "gas_pressure_Pa": 10, "log10_collisions_with_a_site_per_second": [4.2, 4.2, 4.1], "the_whole_molecule": {"vibrations": "estimated", "entropy_of_adsorption_J_per_mol_K_at_250_C_and_1_bar": -225, "desorption": {"log10_rate_constant_per_second": {"r²SCAN+rVV10": [11.8, "at once", "at once"], "rev-vdW-DF2": [12.6, "at once", "at once"], "optB88-vdW": [8.7, 10.8, 12.2], "spread": [3.9, null, null]}}, "log10_share_of_sites_taken_if_it_did_not_react": {"r²SCAN+rVV10": [-7.6, -9.1, -10.2], "rev-vdW-DF2": [-8.4, -9.8, -10.7], "optB88-vdW": [-4.5, -6.7, -8.1], "spread": [3.9, 3.1, 2.6]}}, "reactions": [{"equation": "Si(OH)(OtBu)₃ → C₁₂H₂₇O₄Si* + H*, by O–H scission, with the H going to an inhibitor's C"}, {"equation": "[C₆H₆N]* + Si(OH)(OtBu)₃ → OH* + [C₆H₆N]Si(OtBu)₃, where the inhibitor's group is in square brackets", "vibrations": "estimated", "over_its_transition_state_from_the_bound_molecule": {"log10_prefactor_per_second_at_250_C": 12.4, "arrhenius_activation_energy_eV_at_250_C": {"r²SCAN+rVV10": 2.75, "rev-vdW-DF2": 2.25, "optB88-vdW": 2.17}, "log10_rate_constant_per_second": {"r²SCAN+rVV10": [-20.4, -14.1, -9.9], "rev-vdW-DF2": [-14.3, -9.2, -5.8], "optB88-vdW": [-13.4, -8.5, -5.1], "spread": [7.0, 5.6, 4.8]}}, "log10_reverse_rate_constant_per_second": {"r²SCAN+rVV10": [6.6, 7.6, 8.3], "rev-vdW-DF2": [6.0, 7.1, 7.9], "optB88-vdW": [6.3, 7.3, 8.1], "spread": [0.6, 0.5, 0.4]}, "log10_chance_that_a_colliding_molecule_reacts_before_it_leaves": {"r²SCAN+rVV10": [-32.1, -27.4, -24.2], "rev-vdW-DF2": [-26.9, -23.2, -20.6], "optB88-vdW": [-22.1, -19.3, -17.3], "spread": [10.0, 8.1, 6.9]}, "log10_rate_per_site_per_second_if_it_were_the_only_reaction": {"r²SCAN+rVV10": [-27.9, -23.3, -20.0], "rev-vdW-DF2": [-22.7, -19.0, -16.5], "optB88-vdW": [-17.9, -15.1, -13.2], "spread": [10.0, 8.2, 6.8]}}]}}, "on_the_layer_with_one_molecule_missing": {"the_layer_alone": {"room_above_the_roomiest_site_Å": 2.7, "work_function_eV": 3.91, "dipole_e_Å": 0.85}, "binding": {"value": {"quantity": "adsorption energy of the whole precursor, which is negative where it binds", "eV": {"r²SCAN+rVV10": -0.85, "optB88-vdW": -1.11, "rev-vdW-DF2": -0.76}, "agreement": "The slab's 3 methods with dispersion agree on the sign, and span 0.35 eV, or 41% of r²SCAN+rVV10's value."}, "held_by": "no bond or hydrogen bond, going by distances", "shortest_distances_Å": {"its H to an inhibitor's C": 2.37}, "height_of_its_Si_above_the_undisturbed_layer's_highest_heavy_atom_Å": 2.8, "bader_charge_of_the_bound_molecule_e": -0.02}, "reactions": [{"sort": "scission of its O–H bond at an inhibitor's C", "equation": "Si(OH)(OtBu)₃ → C₁₂H₂₇O₄Si* + H*, by O–H scission, with the H going to an inhibitor's C"}, {"sort": "an attack at the N that anchors the inhibitor, with a ligand going to the face's Cu", "equation": "[C₆H₆N]* + Si(OH)(OtBu)₃ → OH* + [C₆H₆N]Si(OtBu)₃"}], "not_searched": ["The clean face's reaction Si(OH)(OtBu)₃ → Si(OtBu)₃* + OH* wasn't searched here.", "The clean face's reaction Si(OH)(OtBu)₃ → C₁₂H₂₇O₄Si* + H*, by C–H scission wasn't searched here."], "rates": {"celsius": [150, 250, 350], "gas_pressure_Pa": 10, "log10_collisions_with_a_site_per_second": [4.2, 4.2, 4.1], "the_whole_molecule": {"vibrations": "estimated", "entropy_of_adsorption_J_per_mol_K_at_250_C_and_1_bar": -225, "desorption": {"log10_prefactor_per_second_at_250_C": 19.7, "arrhenius_activation_energy_eV_at_250_C": {"r²SCAN+rVV10": 0.74, "optB88-vdW": 1.0}, "log10_rate_constant_per_second": {"r²SCAN+rVV10": [10.8, 12.5, "at once"], "rev-vdW-DF2": [11.9, "at once", "at once"], "optB88-vdW": [7.7, 10.0, 11.6], "spread": [4.2, null, null]}}, "log10_share_of_sites_taken_if_it_did_not_react": {"r²SCAN+rVV10": [-6.6, -8.4, -9.6], "rev-vdW-DF2": [-7.7, -9.3, -10.3], "optB88-vdW": [-3.5, -5.9, -7.5], "spread": [4.2, 3.4, 2.8]}}, "reactions": [{"equation": "Si(OH)(OtBu)₃ → C₁₂H₂₇O₄Si* + H*, by O–H scission, with the H going to an inhibitor's C"}, {"equation": "[C₆H₆N]* + Si(OH)(OtBu)₃ → OH* + [C₆H₆N]Si(OtBu)₃, where the inhibitor's group is in square brackets", "vibrations": "estimated", "over_its_transition_state_from_the_bound_molecule": {"log10_prefactor_per_second_at_250_C": 13.1, "arrhenius_activation_energy_eV_at_250_C": {"r²SCAN+rVV10": 2.73, "rev-vdW-DF2": 2.42, "optB88-vdW": 2.35}, "log10_rate_constant_per_second": {"r²SCAN+rVV10": [-19.4, -13.2, -9.0], "rev-vdW-DF2": [-15.7, -10.2, -6.5], "optB88-vdW": [-14.9, -9.6, -5.9], "spread": [4.5, 3.6, 3.1]}}, "log10_reverse_rate_constant_per_second": {"r²SCAN+rVV10": [7.3, 8.2, 8.8], "rev-vdW-DF2": [6.6, 7.6, 8.3], "optB88-vdW": [7.1, 8.0, 8.7], "spread": [0.7, 0.6, 0.5]}, "log10_chance_that_a_colliding_molecule_reacts_before_it_leaves": {"r²SCAN+rVV10": [-30.3, -25.8, -22.7], "rev-vdW-DF2": [-27.7, -23.7, -20.9], "optB88-vdW": [-22.7, -19.6, -17.5], "spread": [7.6, 6.2, 5.2]}, "log10_rate_per_site_per_second_if_it_were_the_only_reaction": {"r²SCAN+rVV10": [-26.1, -21.6, -18.6], "rev-vdW-DF2": [-23.5, -19.5, -16.8], "optB88-vdW": [-18.5, -15.5, -13.4], "spread": [7.6, 6.1, 5.2]}}]}}, "run_times": ["annealing of the layer with the learned potential PET-MAD and D3(BJ), 2 runs (199 to 212 atoms): 478 to 1,169 s each on 16 vCPUs (AMD EPYC, Intel Xeon).", "search for the precursor's poses on the layer with the learned potential PET-MAD and D3(BJ), 2 runs (244 to 257 atoms): 929 to 2,380 s each on 16 vCPUs (AMD EPYC, Intel Xeon).", "search for the precursor's reaction in the layer with the learned potential PET-MAD and D3(BJ), 6 runs (244 to 257 atoms): 4,902 to 11,162 s each on 16 vCPUs (AMD EPYC, Intel Xeon).", "r²SCAN+rVV10 relaxation of a molecule in the DFT code, with the learned potential PET-MAD choosing the steps, 3 runs (45 to 56 atoms): 44 to 112 s each on 16 vCPUs (AMD EPYC, Intel Xeon).", "r²SCAN+rVV10 single point of a molecule in the DFT code, with a search for lower electronic states, 3 runs (45 to 56 atoms): 35 to 167 s each on 16 vCPUs (AMD EPYC, Intel Xeon).", "r²SCAN+rVV10 relaxation, with the learned potential PET-MAD choosing the steps, 17 runs (188 to 257 atoms): 140 to 1,608 s each on 16 vCPUs (AMD EPYC, Intel Xeon).", "anneals by molecular dynamics, and relaxations with a learned potential, and not DFT, 8 runs (244 to 257 atoms): 166 to 215 s each on one shared H100.", "r²SCAN+rVV10 single point, with a search for lower electronic states, 16 runs (188 to 257 atoms): 1,378 to 3,054 s each on 16 vCPUs (AMD EPYC, Intel Xeon).", "r²SCAN+rVV10 search for a saddle in the DFT code, with the learned potential PET-MAD choosing the steps, 7 runs (244 to 257 atoms): 362 to 4,167 s each on 16 vCPUs (AMD EPYC, Intel Xeon).", "rev-vdW-DF2 single point, with a search for lower electronic states, 16 runs (188 to 257 atoms): 882 to 1,722 s each on 16 vCPUs (AMD EPYC, Intel Xeon).", "optB88-vdW single point, with a search for lower electronic states, 15 runs (188 to 257 atoms): 828 to 3,086 s each on 16 vCPUs (AMD EPYC, Intel Xeon).", "rev-vdW-DF2 single point of a molecule in the DFT code, with a search for lower electronic states, 3 runs (45 to 56 atoms): 38 to 49 s each on 16 vCPUs (AMD EPYC, Intel Xeon).", "optB88-vdW single point of a molecule in the DFT code, with a search for lower electronic states, 3 runs (45 to 56 atoms): 41 to 65 s each on 16 vCPUs (AMD EPYC, Intel Xeon).", "a run of the DFT code that needed more memory, 4 runs (244 to 257 atoms): 912 to 2,241 s each on 16 vCPUs (AMD EPYC, Intel Xeon).", "optB88-vdW single point, with a search for lower electronic states, 2 runs (257 atoms): 548 to 594 s each on 32 vCPUs (AMD EPYC).", "r²SCAN+rVV10 single point, with a search for lower electronic states (244 atoms): 1,035 s on 32 vCPUs (Intel Xeon).", "rev-vdW-DF2 single point, with a search for lower electronic states (244 atoms): 601 s on 32 vCPUs (Intel Xeon).", "search for the precursor's way in between the inhibitors with the learned potential PET-MAD and D3(BJ) (244 atoms): 855 s on 16 vCPUs (AMD EPYC)."]}